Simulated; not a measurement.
{"formula": "La2Ag2Ti3O10", "space_group": "I4/mmm", "property": "Bader charges", "method": {"name": "r²SCAN, with Bader's analysis of the density", "program": "our DFT code", "known_error": "In our tests on over 100 crystals, our DFT code's and VASP's mean charges of an element differed by 0.01 e in the median, and by about 0.3 e at most, in perchlorates, where our DFT code's match a calculation with all the electrons."}, "notes": ["Sites are numbered by element in the order of the structure's list, and are given only where an element's atoms differ by 0.05 e or more.", "A Bader charge is not an oxidation state: in a salt it's usually smaller, and in an alloy it also counts how the atoms share the space.", "Our own script averages the atoms' charges, and gives any maximum of the density on a bond between two like atoms of a non-metal or metalloid to those atoms.", "The remaining notes are on the crystal's structure and ground state.", "r²SCAN puts Cu's and Ag's filled d levels too high, so such a compound's gap is typically 0.8 to 1.5 eV too narrow, and can close."], "values": {"mean_charges_e": {"Ag": 0.69, "La": 2.17, "Ti": 2.31, "O": -1.26}, "charges_of_unlike_sites_e": {"O1": -1.31, "O2": -1.34, "O3": -1.1, "O4": -1.29}, "mean_basin_volumes_Å3": {"Ag": 18.9, "La": 17.2, "Ti": 6.7, "O": 12.0}}, "structure": {"cell": {"a": 3.837, "c": 28.823}, "sites": [["Ag", "4e", 0, 0, 0.2869], ["La", "4e", 0, 0, 0.4253], ["Ti", "2a", 0, 0, 0], ["Ti", "4e", 0, 0, 0.1474], ["O", "4c", 0, 0.5, 0], ["O", "4e", 0, 0, 0.067], ["O", "4e", 0, 0, 0.2081], ["O", "8g", 0, 0.5, 0.1322]], "relaxed_in": "r²SCAN", "starting_structure": "a measured one from the Crystallography Open Database"}, "ground_state": {"method": "r²SCAN", "program": "our DFT code", "energy_above_hull_meV_per_atom": 38, "magnetic_order": "none"}, "run_times": {"this_property": ["Our DFT code, r²SCAN single point with Bader charges (17 atoms, 200 k-points): 20 s on 4 vCPUs (AMD EPYC)."]}}